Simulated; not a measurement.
{"material": "amorphous Sn₇₃W₁₆In₁₁ oxide", "family": "amorphous oxide semiconductors", "design": {"base": "Sn", "second": "In", "second_percent": 11, "third": "W", "third_percent": 16, "fourth": null, "fourth_percent": 0}, "nominal_atomic_percent": {"In": 3.54, "O": 67.79, "Sn": 23.51, "W": 5.15}, "method": "One cell of this glass, which learned potentials quenched from the melt and DFT then relaxed. One cell's values scatter about the glass's. Springs kept the hot anions from pairing. So fast a quench leaves more disorder than a real glass has, and the composition may really crystallise or unmix. VASP then calculated the cells in r²SCAN+rVV10 at one k-point, without spin. A cell counts as relaxed if no force is over 0.15 eV/Å. A learned potential proposes how the ions follow a strain or a field, and directions in which it slides are pinned. That can leave one cell's modulus a fifth too high. The moduli are Voigt's averages, an upper bound. Neighbours are counted within 1.32 times the cation's usual distance to its three nearest anions, and their means are over the cations. The mean bond length averages each kind of bond's median. The formation energy is from the elements' crystals and molecules, whose runs had their own cutoff and k-meshes, with no correction. The electrons' responses are plain r²SCAN's. The spectrum is of independent electrons on a finer mesh, with the empty bands raised by HSE06's shift. Tauc's line is fitted where α is 30,000 to 200,000 per cm, and no gap is given where it ends well below the cells' lowest transitions. The index is at 633 nm, from ε∞ in a finite field, with that spectrum's dispersion.", "check_against_measurements": {"summary": "Against measurements on dense films and bulk glasses of oxides and oxynitrides, this method's mean error, and its root-mean-square error in a change, were: density 1% low and 5% (45 cases); Young's modulus 18% low and 21% (29 cases); index 1% high and 3% (34 cases); dielectric constant κ 3% low and 37% (76 cases); Tauc gap 13% low and 23% (31 cases, and 1 with no value). Over amorphous materials of all sorts, they were 1% high and 2% for 50 bond lengths, and 1% high and 13% for 53 coordination numbers. No formation energy or thermal conductivity was compared.", "properties": {"density": {"bar": "met", "least_change_taken_as_resolved": "12%"}, "Young's modulus": {"bar": "missed, with an error in a change of 21% (23% among films), against a bar of 11% and 64% for predicting no change", "least_change_taken_as_resolved": "26%"}, "refractive index": {"bar": "missed, with an error in a change of 4.1% among films, against a bar of 3.5% and 19% for predicting no change", "least_change_taken_as_resolved": "7%"}, "dielectric constant κ": {"bar": "missed, with an error in a change of 37% (45% among films), against a bar of 15% and 90% for predicting no change", "least_change_taken_as_resolved": "57%"}, "mean bond length": {"bar": "missed, with an error in a change of 2.7% among films, against a bar of 2% and 22% for predicting no change", "least_change_taken_as_resolved": "4%"}, "mean coordination number": {"bar": "missed, with an error in a change of 13% (15% among films), against a bar of 10% and 69% for predicting no change", "least_change_taken_as_resolved": "17%"}}}, "atoms_in_the_cell": {"In": 4, "O": 67, "Sn": 23, "W": 5}, "density_g_per_cm3": 6.608, "mean_coordination": 5.656, "mean_bond_length_angstrom": 2.034, "formation_energy_ev_per_atom": -1.827, "failures": ["It gave no elastic constants. They came out unstable, which this method's noise can cause."], "structure_from_the_learned_potential": {"cubic_cell_side_angstrom": 10.944, "positions_angstrom": {"In": [[5.223, 4.372, 10.662], [1.803, 2.62, 6.458], [5.076, 1.363, 0.829], [7.9, 1.138, 2.734]], "O": [[6.377, 0.104, 1.782], [8.541, 5.304, 10.438], [9.755, 4.491, 8.431], [0.11, 2.798, 3.078], [8.486, 5.726, 2.482], [3.55, 10.618, 5.484], [5.681, 8.838, 10.164], [9.073, 6.766, 7.053], [9.755, 8.215, 4.559], [2.995, 6.052, 0.771], [5.902, 5.336, 6.92], [3.892, 1.441, 2.586], [2.697, 7.048, 7.782], [9.993, 2.979, 0.058], [8.341, 1.233, 4.88], [8.444, 3.237, 2.611], [4.07, 5.227, 9.191], [4.296, 7.41, 5.355], [1.187, 8.375, 1.149], [4.74, 5.421, 3.008], [10.899, 5.05, 1.468], [5.109, 2.519, 6.112], [6.773, 7.531, 3.787], [1.915, 10.684, 2.991], [9.49, 0.633, 1.36], [3.086, 4.593, 6.119], [6.098, 3.222, 1.242], [6.213, 2.135, 3.808], [10.889, 3.072, 6.063], [1.489, 4.305, 9.861], [5.801, 10.355, 4.573], [0.077, 10.447, 10.503], [2.494, 3.857, 2.5], [4.189, 8.593, 2.642], [6.771, 4.663, 4.429], [7.03, 10.064, 8.104], [0.57, 6.161, 6.384], [0.357, 8.805, 8.392], [9.566, 7.562, 1.071], [0.364, 1.657, 9.212], [1.194, 0.486, 6.789], [1.316, 1.646, 0.731], [8.139, 9.837, 3.301], [10.762, 0.055, 4.4], [7.24, 8.338, 1.469], [3.057, 2.694, 8.085], [9.264, 9.482, 6.805], [6.957, 6.747, 8.96], [9.142, 0.254, 9.082], [1.493, 8.562, 5.637], [8.164, 4.117, 6.539], [2.419, 1.773, 4.637], [4.346, 9.57, 7.878], [6.577, 8.103, 6.392], [2.702, 0.22, 9.343], [8.828, 8.369, 9.726], [2.172, 6.372, 3.805], [3.035, 8.337, 10.04], [6.219, 5.868, 0.79], [5.594, 0.592, 9.691], [7.916, 1.633, 10.457], [6.192, 3.688, 8.897], [3.874, 2.763, 10.84], [7.308, 1.744, 7.457], [3.894, 10.477, 0.519], [0.455, 6.646, 9.965], [10.125, 5.087, 4.345]], "Sn": [[0.9, 10.709, 8.594], [8.709, 7.748, 2.901], [4.49, 4.039, 7.531], [10.522, 4.815, 10.318], [7.088, 2.742, 5.545], [2.687, 9.419, 1.679], [2.429, 6.285, 9.584], [10.685, 7.99, 6.521], [2.513, 6.542, 5.903], [7.663, 7.105, 10.918], [4.918, 9.237, 6.035], [9.086, 10.28, 4.992], [10.725, 8.452, 10.629], [2.194, 2.299, 9.942], [1.589, 10.521, 5.032], [7.715, 4.919, 8.436], [10.085, 4.761, 6.43], [7.906, 8.259, 7.915], [6.745, 4.667, 2.413], [6.106, 6.388, 5.273], [1.888, 1.828, 2.602], [6.054, 9.305, 2.757], [4.513, 1.246, 4.484]], "W": [[9.845, 1.213, 10.659], [4.217, 9.652, 9.701], [3.05, 5.514, 2.486], [7.274, 0.729, 8.892], [10.01, 4.228, 2.794]]}}, "structure_relaxed_by_dft": {"cubic_cell_side_angstrom": 10.919, "positions_angstrom": {"In": [[5.252, 4.374, 10.621], [1.871, 2.574, 6.441], [5.08, 1.372, 0.816], [7.896, 1.143, 2.721]], "O": [[6.377, 0.106, 1.774], [8.542, 5.365, 10.365], [9.739, 4.406, 8.401], [0.09, 2.735, 3.038], [8.489, 5.698, 2.53], [3.526, 10.516, 5.336], [5.709, 8.878, 10.093], [8.959, 6.746, 7.178], [9.667, 8.131, 4.628], [2.98, 6.05, 0.74], [5.913, 5.344, 6.913], [3.874, 1.368, 2.554], [2.668, 7.024, 7.757], [9.979, 2.995, 0.092], [8.311, 1.232, 4.87], [8.418, 3.233, 2.636], [4.073, 5.215, 9.162], [4.269, 7.382, 5.351], [1.218, 8.334, 1.107], [4.698, 5.395, 2.959], [10.909, 5.055, 1.467], [5.097, 2.501, 6.097], [6.743, 7.51, 3.769], [1.826, 10.642, 2.969], [9.476, 0.625, 1.371], [3.083, 4.581, 6.116], [6.121, 3.207, 1.222], [6.182, 2.144, 3.773], [10.889, 2.897, 6.064], [1.486, 4.294, 9.812], [5.841, 10.346, 4.591], [0.065, 10.426, 10.49], [2.475, 3.824, 2.471], [4.171, 8.592, 2.668], [6.684, 4.652, 4.415], [7.008, 10.132, 8.031], [0.528, 6.091, 6.435], [0.351, 8.771, 8.393], [9.55, 7.567, 1.095], [0.366, 1.664, 9.191], [1.287, 0.44, 6.78], [1.315, 1.629, 0.712], [8.143, 9.8, 3.299], [10.696, 0.006, 4.446], [7.214, 8.336, 1.469], [3.099, 2.664, 8.082], [9.239, 9.464, 6.843], [6.864, 6.781, 8.974], [9.13, 0.302, 9.048], [1.431, 8.48, 5.636], [8.172, 4.155, 6.442], [2.446, 1.784, 4.607], [4.322, 9.612, 7.825], [6.561, 8.105, 6.376], [2.687, 0.207, 9.343], [8.779, 8.409, 9.738], [2.138, 6.351, 3.792], [3.065, 8.303, 9.982], [6.227, 5.861, 0.809], [5.575, 0.655, 9.656], [7.907, 1.66, 10.451], [6.242, 3.719, 8.863], [3.868, 2.79, 10.84], [7.335, 1.825, 7.422], [3.904, 10.445, 0.517], [0.446, 6.633, 9.93], [10.207, 5.022, 4.347]], "Sn": [[0.881, 10.686, 8.578], [8.688, 7.727, 2.911], [4.507, 4.029, 7.523], [10.497, 4.81, 10.276], [7.066, 2.755, 5.508], [2.682, 9.411, 1.678], [2.429, 6.268, 9.561], [10.598, 7.915, 6.562], [2.466, 6.518, 5.883], [7.625, 7.119, 10.896], [4.899, 9.214, 6.005], [9.005, 10.244, 5.032], [10.689, 8.433, 10.6], [2.205, 2.305, 9.922], [1.553, 10.428, 5.017], [7.725, 5.017, 8.346], [10.125, 4.598, 6.413], [7.827, 8.302, 7.952], [6.738, 4.65, 2.408], [6.084, 6.392, 5.265], [1.875, 1.804, 2.587], [6.041, 9.298, 2.756], [4.502, 1.24, 4.455]], "W": [[9.833, 1.224, 10.648], [4.206, 9.656, 9.66], [3.007, 5.497, 2.456], [7.26, 0.809, 8.862], [10.009, 4.207, 2.777]]}}, "run_times": ["melt and quench on the learned potential PET-MAD-S 1.6 (with VASP's single points, to correct its pressure), 6 runs (98 to 102 atoms): 2,459 to 6,187 s each on 16 vCPUs (AMD EPYC, Intel Xeon).", "r²SCAN+rVV10 relaxation in VASP, 6 runs (98 to 102 atoms): 646 to 3,973 s each on 16 vCPUs (AMD EPYC, Intel Xeon).", "r²SCAN response to a field in VASP, 4 runs (98 to 102 atoms): 2,354 to 3,641 s each on 16 vCPUs (AMD EPYC).", "r²SCAN+rVV10 force constants in VASP, 4 runs (98 to 102 atoms): 772 to 1,774 s each on 16 vCPUs (AMD EPYC, Intel Xeon).", "r²SCAN+rVV10 elastic constants in VASP, 5 runs (98 to 102 atoms): 1,516 to 2,320 s each on 16 vCPUs (AMD EPYC, Intel Xeon).", "HSE06 levels in VASP, 4 runs (98 to 102 atoms): 235 to 410 s each on 16 vCPUs (AMD EPYC).", "r²SCAN optical spectrum in VASP, 4 runs (98 to 102 atoms): 1,111 to 2,467 s each on 16 vCPUs (AMD EPYC, Intel Xeon).", "r²SCAN+rVV10 elastic constants in VASP, with no result: 1,682 s on 16 vCPUs (AMD EPYC)."]}